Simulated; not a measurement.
{"material": "amorphous As₁₇Ge₁₆Se₆₇", "nominal_atomic_percent": {"As": 17.0, "Ge": 16.0, "Se": 67.0}, "how_its_cells_were_made": "A learned potential (a NEP) cooled 6 melts of about 100 atoms (starting temperature 1200 K) at 0.7 K/ps, under 0.3 GPa, and another, PET-MAD, annealed them. VASP, in r²SCAN+rVV10 without spin, then relaxed each glass's atoms and volume at 0 K. The melts were cooled under a load, which was chosen to bring six trial glasses near their measured densities. So fast a quench leaves more disorder than a real glass has, and the composition may really crystallise or unmix.", "cell": "Number 6 of 6. One cell's values scatter about the glass's.", "atoms_in_the_cell": {"As": 18, "Ge": 16, "Se": 69}, "structure": {"method": "A learned potential's quench, last relaxed in r²SCAN+rVV10 by our DFT code.", "cubic_cell_side_angstrom": 14.603, "positions_angstrom": {"As": [[7.08, 7.96, 0.9], [2.15, 0.86, 2.62], [0.42, 3.81, 1.02], [12.11, 4.39, 13.97], [0.63, 10.61, 5.59], [8.72, 11.59, 0.19], [7.12, 2.26, 9.65], [14.21, 14.15, 0.68], [2.63, 13.37, 6.59], [5.3, 14.56, 4.79], [5.86, 11.13, 2.4], [3.47, 13.96, 11.31], [11.79, 8.02, 8.45], [6.66, 8.05, 10.07], [9.87, 8.2, 13.69], [6.9, 11.86, 10.39], [0.74, 10.21, 12.93], [3.48, 4.27, 2.77]], "Ge": [[6.08, 5.24, 7.9], [11.82, 4.96, 10.05], [3.54, 10.2, 11.34], [12.86, 14.29, 8.04], [11.85, 11.12, 9.75], [13.91, 10.47, 2.35], [0.03, 0.35, 11.3], [14.04, 7.33, 0.32], [3.1, 2.74, 10.6], [5.88, 6.32, 4.3], [4.16, 9.28, 5.09], [10.07, 3.2, 2.01], [9.48, 14.05, 9.17], [8.6, 1.28, 4.41], [10.77, 13.96, 2.35], [13.81, 4.26, 7.75]], "Se": [[9.45, 10.42, 12.83], [13.97, 5.76, 2.1], [9.91, 4.84, 0.33], [0.73, 9.08, 3.67], [13.67, 12.13, 8.51], [14.11, 0.84, 6.35], [5.58, 5.29, 2.17], [2.96, 11.21, 13.38], [7.73, 7.1, 13.31], [12.68, 13.66, 3.81], [7.25, 5.14, 5.83], [11.1, 4.02, 3.97], [10.47, 12.76, 10.88], [6.95, 1.21, 6.11], [4.78, 3.77, 11.97], [4.74, 13.03, 1.33], [12.43, 11.36, 4.04], [11.06, 1.3, 1.0], [3.97, 0.87, 9.46], [6.85, 10.1, 8.8], [10.48, 10.0, 8.17], [0.69, 2.73, 3.18], [1.69, 0.66, 0.23], [14.11, 5.58, 9.72], [11.33, 3.51, 11.87], [3.26, 0.93, 5.64], [13.27, 14.14, 13.06], [3.76, 6.91, 5.14], [10.92, 7.01, 6.39], [6.06, 10.06, 0.23], [1.38, 9.52, 10.65], [1.36, 13.22, 10.41], [0.74, 2.39, 7.64], [4.3, 3.72, 7.46], [11.53, 3.68, 8.05], [2.64, 9.88, 6.82], [10.4, 6.84, 10.1], [0.72, 11.99, 1.17], [2.64, 4.44, 8.96], [4.42, 12.11, 9.94], [7.62, 13.36, 13.49], [10.66, 13.99, 7.12], [6.48, 2.19, 11.99], [12.89, 6.43, 13.04], [3.76, 10.07, 2.89], [2.62, 4.72, 0.58], [1.5, 8.24, 14.25], [5.02, 7.27, 8.52], [1.2, 2.33, 11.97], [11.06, 12.38, 0.63], [8.84, 13.62, 3.69], [12.73, 9.58, 11.19], [9.3, 1.52, 10.32], [4.28, 2.02, 2.34], [7.19, 8.28, 3.82], [6.48, 9.53, 5.68], [7.75, 4.59, 9.45], [13.02, 7.27, 5.45], [12.6, 9.12, 0.9], [1.49, 12.62, 4.58], [9.36, 8.63, 1.42], [7.28, 13.37, 8.55], [4.88, 12.6, 6.17], [12.81, 1.08, 9.95], [7.85, 2.69, 2.68], [6.61, 14.35, 0.74], [5.37, 8.81, 11.94], [14.29, 5.22, 5.65], [10.79, 1.99, 5.13]]}}, "density": {"method": "The volume that VASP's r²SCAN+rVV10 gave after the learned potential's quench.", "known_error": "It was about 4% under the measured density in 32 chalcogenide glasses and films.", "g_per_cm3": 4.24}, "thermal_conductivity": {"method": "Calculated by the harmonic theory of Allen and Feldman, in r²SCAN+rVV10 without spin, by our plane-wave PAW DFT code. That relaxed the cell's atoms again at its volume, to 0.003 eV/Å, and found its force constants by perturbation theory, at 300 eV and Γ. They were interpolated to 4×4×4 wavevectors, with the long-ranged forces of the Born charges. A mode's diffusivity sums its couplings to the others by the heat flux, and we gave that sum's delta function a Gaussian's standard deviation of 0.38 meV, which is four spacings of the lower half of the modes. The modes have Bose–Einstein statistics, and the structure is frozen at every temperature. Anharmonicity, the long free paths of sound waves, any electrons' heat and a film's interfaces are left out.", "known_error": "It usually reads low, and it failed its check on changes. For about 35 chalcogenide glasses and films at room temperature, it gave a median of about 0.75 of the measured value, and 0.6 to 1.15 for eight in ten. Most bulk selenides read about 0.7, as did Ge₂Sb₂Te₅, the best-measured film, while one laboratory's films and two Te-rich glasses mostly read high. It followed the changes among bulk Ge–Ga–Se glasses, but among like tellurides it did worse than assuming none. Other temperatures are unchecked, and many such glasses soften or crystallise below 600 K.", "at_300_k_w_per_m_k": 0.144, "along_x_y_and_z_at_300_k_w_per_m_k": [0.144, 0.167, 0.12], "by_temperature_w_per_m_k": {"100 K": 0.128, "150 K": 0.137, "200 K": 0.141, "250 K": 0.143, "300 K": 0.144, "400 K": 0.145, "500 K": 0.146, "600 K": 0.146}}, "dielectric_response": {"method": "Perturbation theory in r²SCAN+rVV10 by our DFT code, on one shifted k-point, with the ions' part from the harmonic modes at Γ. One soft mode can dominate that part in a cell.", "known_error": "These weren't checked against measurements, and defect levels in a quenched cell's gap can inflate them. In 99 chalcogenide cells the electronic constant was a median 6% above that of a method in VASP, and the static one 9%.", "electronic_dielectric_constant": 6.98, "static_dielectric_constant": 9.74, "mean_born_charges_e": {"As": 1.79, "Ge": 2.5, "Se": -1.05}}, "run_times": ["r²SCAN+rVV10 relaxation, perturbation theory with a field and Allen–Feldman sums in our DFT code (103 atoms): 926 s on 16 vCPUs (AMD EPYC)."]}